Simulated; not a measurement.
{"formula": "BaAlNbO5", "space_group": "C2/c", "property": "point defect", "of": {"defect": "Si on Al's site"}, "method": {"name": "DD-RSH-CAM supercell at one k-point, with the atoms held where r²SCAN left them after a search in PBEsol, and corrected for its size", "program": "VASP 6.6.1, with our DFT code for the band gap and the permittivities, and pydefect 0.10.1 for the correction", "known_error": "Seventeen donors' levels were 0.19 eV from measured ones on average, but the six deeper than 0.1 eV were 0.4 off and the worst 1.7."}, "notes": ["Charges from +1 to −1 were calculated, in a supercell of 80 atoms whose images lie 10.6 Å apart. There, at one mean-value k-point, away from Γ, VASP relaxed nine defect structures with PBEsol, and then, with r²SCAN, the best at each charge that the defect held. A relaxation stops, often at its first step in the second functional, once it is predicted to gain under 4 meV more in the first or 8 meV in the second, and that gain is counted. One that runs out of steps may have up to 50 meV left. The size correction (after Kumagai and Oba) uses a static permittivity of 13 to 146 by axis.", "Only the nearest neighbours are listed, so longer bonds may be left out.", "The remaining notes are on the crystal's structure and ground state.", "In a wide-gap oxide of Ti, V, Nb, Ta, Mo or W, the gap in r²SCAN is typically 0 to 15% below the measured edge of absorption, by our tests."], "caution": "Some of these results are doubtful; see the notes after them.", "values": {"host_band_gap_eV": 5.88, "stable_charges": [1, 0], "further_charges_may_be_stable": true, "transition_levels": [{"charges": "+1/0", "above_valence_band_eV": 4.79, "below_conduction_band_eV": 1.09}]}, "structure": {"cell": {"a": 7.042, "b": 9.358, "c": 7.524, "beta": 114.39}, "sites": [["Ba", "4e", 0, 0.3321, 0.25], ["Al", "4e", 0, 0.6898, 0.25], ["Nb", "4a", 0, 0, 0], ["O", "4e", 0, 0.0556, 0.25], ["O", "8f", 0.0856, 0.1989, 0.605], ["O", "8f", 0.204, 0.4281, 0.8987]], "relaxed_in": "r²SCAN", "starting_structure": "a guess, made by putting other elements into a known structure and scaling its cell"}, "ground_state": {"method": "r²SCAN", "program": "our DFT code", "energy_above_hull_meV_per_atom": 56, "magnetic_order": "none"}, "notes_on_the_results": {"notes": ["VASP then ran DD-RSH-CAM on two of the defect's structures and on the perfect cell, with the atoms held. Those are the states that were stable in r²SCAN or might become so, and the hybrid hasn't tested any other charge. The valence-band top is the perfect cell's highest level, moved by r²SCAN's step from its k-point to the true top, and the gap of 5.9 eV is DD-RSH-CAM's by our DFT code. DD-RSH-CAM's share of exact exchange falls from 100% at short range to 24% at long range, which is the inverse of the crystal's electronic permittivity, and is half way between at 0.4 Å. Where a band edge is made of d levels whose shell isn't full, DD-RSH-CAM's gap can be far too wide: by 1 to 3 eV in the monoxides from MnO to NiO (Liu et al., 2020, J. Phys.: Condens. Matter 32, 015502). In our tests it is 0.7 eV too wide in TiO₂, whose shell is empty, and in LiCoO₂, whose cobalt has no moment, it is 6.5 eV where HSE06 gives 4.2.", "As the Fermi level rises through the gap, the defect's charge goes from +1 to 0. (+1/0) lies 4.79 eV above the valence-band top and 1.09 eV below the conduction-band bottom. No negative state was found to be stable in the gap (but no starting structure put a second electron into the first one's distortion).", "Counting from the valence-band top, the study from r²SCAN's energies, in HSE06's gap of 4.5 eV, has (+1/0) at 3.86 eV. That puts (+1/0) 0.62 eV below HSE06's conduction-band bottom. That study's energy at a charge of 0 isn't plain r²SCAN's, whose self-interaction tends to spread a carrier. The trapped electron's energy is taken from its orbital, as calculated in the same structure without that carrier.", "At a charge of +1, it has 4 O at 1.65 Å, where Al had 4 O at 1.79 Å. At a charge of 0, with one unpaired electron and 70% of the atoms' spin on one Nb, it has 4 O at 1.65 Å, where Al had 4 O at 1.79 Å.", "At a charge of 0, DD-RSH-CAM leaves a force of 1.0 eV/Å, net of any in the perfect cell, on an atom, so that state might gain up to some tenths of an eV by relaxing. With self-interaction taken out, the study in r²SCAN traps an electron 0.62 eV from the conduction-band bottom, at a charge of 0. Methods can differ by half an eV or more on such a carrier, even on one structure.", "At a charge of −1 the extra electrons spread widely from each of the search's usual starting structures that settled in PBEsol, whose conduction band lies too low. So three distorted starting structures were relaxed again at a k-point where that band lies 0.07 eV higher. None gave a settled structure with those electrons localised in the gap. A DX centre isn't ruled out."]}, "run_times": {"this_property": ["Our DFT code, r²SCAN DFPT permittivity and Born charges with their ground state (16 atoms, 45 k-points, further k-points of its own for the field's response): 21 s on 16 vCPUs (Intel Xeon).", "Our DFT code, RPA@r²SCAN dielectric matrix at one q-point with its ground state (16 atoms, 3 k-points, 942 empty bands, 150 eV screening cutoff): 17 s on 16 vCPUs (Intel Xeon).", "Our DFT code, DD-RSH-CAM single point (16 atoms, 24 k-points): 48 s on 16 vCPUs (Intel Xeon).", "Our DFT code, DD-RSH-CAM's screened stand-in single point with band energies (16 atoms, 24 k-points, bands at 5 k-points): 70 s on 16 vCPUs (Intel Xeon).", "Our DFT code, r²SCAN single point (16 atoms, 45 k-points): 12 s on 4 vCPUs (Intel Xeon).", "Our DFT code, HSE06 single point with band energies (16 atoms, 24 k-points, bands at 5 k-points): 64 s on 16 vCPUs (Intel Xeon).", "Our DFT code, r²SCAN single point with band energies (16 atoms, 84 k-points, bands at 4 k-points): 24 s on 4 vCPUs (Intel Xeon).", "Our DFT code, r²SCAN DFPT Γ-point phonons, permittivity and Born charges with their ground state (16 atoms, 45 k-points, further k-points of its own for the field's response): 67 s on 16 vCPUs (Intel Xeon).", "Our DFT code, r²SCAN DFPT Γ-point phonons with their ground state (16 atoms, 160 k-points): 63 s on 16 vCPUs (Intel Xeon).", "pydefect, finite-size charge corrections, 16 runs: 2 to 5 s each on 4 vCPUs, summing to 50 s.", "Its runs, timed or not, include those on the perfect crystal, and the semilocal search for the defect's structures."]}}